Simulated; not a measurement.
{"formula": "Hf3Co8Ga", "space_group": "R3m", "property": "plasma frequency and Fermi velocity", "method": {"name": "r²SCAN", "program": "The DFT code and BoltzTraP2 26.3.1", "known_error": "In our tests on 28 metals, its plasma frequencies missed the measured ones by 13% in the median and were mostly too high, most of all in the magnets Fe and FeSn, at 1.7 and 2.6 times the measured."}, "notes": ["BoltzTraP2 interpolated the bands from 1030 irreducible k-points. The sums over the Fermi surface are at 300 K, without spin–orbit coupling. The plasma frequency is Drude's, unscreened. All electrons are taken to have one mean free path λ, which isn't calculated. Correlations that make electrons heavier are left out.", "These are the figures of the magnetic order that is given, and can change much with that order.", "The remaining notes are on the crystal's structure and ground state.", "r²SCAN puts the magnetic metals Cr, Fe and Co too low in energy beside many of their compounds, so one that has been made can seem unstable, most of all where that element is among its competing phases.", "r²SCAN can give a metal moments that are too large, or that the real one lacks, and can choose the wrong order."], "structure": {"cell": {"a": 4.826, "c": 23.633}, "sites": [["Hf", "3a", 0, 0, 0], ["Hf", "3a", 0, 0, 0.1274], ["Hf", "3a", 0, 0, 0.5096], ["Co", "3a", 0, 0, 0.3168], ["Co", "3a", 0, 0, 0.8166], ["Co", "9b", 0.1662, 0.8338, 0.3996], ["Co", "9b", 0.1659, 0.8341, 0.8997], ["Ga", "3a", 0, 0, 0.6327]], "relaxed_in": "r²SCAN", "starting_structure": "a calculated one from the Alexandria database"}, "values": {"plasma_frequency_eV": 2.37, "rms_fermi_velocity_1e5_m_per_s": 1.78, "resistivity_times_mean_free_path_1e-16_ohm_m2": 19.2, "lowest_plasma_frequency_eV": 2.34, "highest_plasma_frequency_eV": 2.42, "resistivity_times_mean_free_path_along_best_axis_1e-16_ohm_m2": 18.9, "resistivity_times_mean_free_path_along_worst_axis_1e-16_ohm_m2": 19.9, "spin_polarisation_of_current_percent": 35}, "ground_state": {"method": "r²SCAN", "program": "dft", "energy_above_hull_meV_per_atom": 58, "magnetic_order": "ferromagnetic"}, "notes_on_the_results": {"notes": ["The plasma frequency is 2.34 eV in the ab plane and 2.42 along c, with a root mean square of 2.37.", "The resistivity times λ is 18.9 × 10⁻¹⁶ Ω m² in the ab plane and 19.9 along c, with a harmonic mean of 19.2.", "The mean plasma frequency is 1.95 eV for the majority spin and 1.35 eV for the minority spin, which add in squares. In these sums the two spins have 0.18 and 0.71 states per eV and atom, with root-mean-square velocities of 3.22 and 1.14 × 10⁵ m/s. With one relaxation time, the current's spin polarisation is 35%, in favour of the majority spin."]}, "run_times": {"this_property": ["r²SCAN single point with band energies, 9 runs (12 atoms, 784 k-points, spin-polarised): from 48 s (bands at 58 k-points) to 1.7 min (bands at 343 k-points) on 16 vCPUs (AMD EPYC), summing to 12 min.", "BoltzTraP2, band interpolation and Boltzmann transport, 4 runs (12 atoms): from 6 s (20 bands, 58 irreducible k-points) to 14 s (20 bands, 1,030 irreducible k-points) on 4 vCPUs (AMD EPYC), summing to 36 s.", "Together these used 3.2 vCPU-hours."]}}